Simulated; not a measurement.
{"formula": "SrY2O4", "space_group": "Cmcm", "property": "point defect", "of": {"defect": "Cl on O's site", "site": ["O", "4c", 0, 0.4545, 0.25]}, "method": {"name": "HSE06 supercell at one k-point, with the atoms held where r²SCAN left them after a search in PBEsol, and corrected for its size", "program": "VASP 6.6.1, with our DFT code for the band gap and the permittivities, and pydefect 0.10.1 for the correction"}, "notes": ["Charges from +1 to −1 were calculated, in a supercell of 70 atoms whose images lie 10.1 Å apart. There, at one mean-value k-point, away from Γ, VASP relaxed twelve defect structures with PBEsol, and then, with r²SCAN, the best at each charge that the defect held. A relaxation stops, often at its first step in the second functional, once it is predicted to gain under 4 meV more in the first or 8 meV in the second, and that gain is counted. One that runs out of steps may have up to 50 meV left. The size correction (after Kumagai and Oba) uses a static permittivity of 16.2 to 19.2 by axis. Of three sites it is on the one that is lowest at a charge of +1, by 0.07 and 0.33 eV in PBEsol. Its other charges were started only there, and on another site its levels may differ.", "Only the nearest neighbours are listed, so longer bonds may be left out.", "The remaining notes are on the crystal's structure and ground state.", "The gap in r²SCAN is typically 20 to 30% too narrow, by our tests."], "caution": "Some of these results are doubtful; see the notes after them.", "values": {"host_band_gap_eV": 4.7, "stable_charges": [1, 0], "transition_levels": [{"charges": "+1/0", "above_valence_band_eV": 4.67, "below_conduction_band_eV": 0.03, "kind": "shallow donor"}]}, "structure": {"cell": {"a": 3.363, "b": 11.15, "c": 11.096}, "sites": [["Sr", "4c", 0, 0.1128, 0.25], ["Y", "8f", 0, 0.3669, 0.0727], ["O", "4a", 0, 0, 0], ["O", "4c", 0, 0.4545, 0.25], ["O", "8f", 0, 0.2645, 0.6087]], "relaxed_in": "r²SCAN", "starting_structure": "a calculated one from the Alexandria database"}, "ground_state": {"method": "r²SCAN", "program": "our DFT code", "energy_above_hull_meV_per_atom": 32, "magnetic_order": "none"}, "notes_on_the_results": {"notes": ["VASP then ran HSE06 on two of the defect's structures and on the perfect cell, with the atoms held. Those are the states that were stable in r²SCAN or might become so, and the hybrid hasn't tested any other charge. The valence-band top is the perfect cell's highest level, moved by r²SCAN's step from its k-point to the true top, and the gap of 4.7 eV is HSE06's by our DFT code.", "As the Fermi level rises through the gap, the defect's charge goes from +1 to 0. (+1/0) is shallow: no deeper state of its electron was found, and a hydrogen-like model with a calculated band mass of 0.72 free-electron masses binds it by roughly 0.03 eV. No negative state was found to be stable in the gap.", "Counting from the valence-band top, the study from r²SCAN's energies, in the same gap, has (+1/0) shallow, about 0.03 eV from the conduction-band bottom by a hydrogen-like model.", "At a charge of +1, it has 2 Y at 2.56 Å and 2 Sr at 2.75 Å, where O had 2 Y at 2.20 Å and 2 Sr at 2.44 Å.", "In HSE06 some of the charge is in a band at a charge of 0, so that state is left out.", "At a charge of −1 the extra electrons spread widely from each of the search's usual starting structures that settled in PBEsol, whose conduction band lies too low. So four distorted starting structures were relaxed again at a k-point where that band lies 0.72 eV higher. None gave a settled structure with those electrons localised in the gap. A DX centre isn't ruled out.", "These further numbers aren't settled. A state at a charge of 0 isn't counted, since some of the charge is in a band. If it is counted, then by HSE06's own states, at +1 and 0, (+1/0) lies 0.08 eV inside the conduction band. The energy of so spread an electron depends on the cell. At its one k-point, the perfect crystal's lowest empty level lies 0.36 eV above the conduction-band bottom, and the electron gains up to 0.13 eV by exchange with itself.", "A shallow level's depth isn't the hybrid's own, since the model takes its mass and permittivity from the study in r²SCAN. HSE06 often makes so wide a gap too narrow, by a few tenths of an eV or, in the widest, by over 2 eV, so levels may lie further from one edge or both than is given, and one just inside the true gap may be missed.", "The remaining notes are on the crystal's structure and ground state.", "The crystal lies 32 meV per atom above another structure of this formula, a measured one (COD 2002282) in space group Pnma."], "on_the_method": {"known_error": "Twenty donors' levels were 0.13 eV from measured ones on average, but the eight deeper than 0.1 eV were 0.3 off and the worst 1.2."}}, "run_times": {"this_property": ["Our DFT code, r²SCAN single point (14 atoms, 48 k-points): 9 s on 4 vCPUs (AMD EPYC).", "Our DFT code, HSE06 single point with band energies (14 atoms, 24 k-points, bands at 1 k-point): 30 s on 16 vCPUs (AMD EPYC).", "Our DFT code, r²SCAN single point with band energies (14 atoms, 96 k-points, bands at 4 k-points): 13 s on 4 vCPUs (AMD EPYC).", "Our DFT code, r²SCAN DFPT Γ-point phonons, permittivity and Born charges with their ground state (14 atoms, 48 k-points, further k-points of its own for the field's response): 28 s on 16 vCPUs (AMD EPYC).", "pydefect, finite-size charge corrections, 15 runs: 2 to 3 s each on 4 vCPUs, summing to 38 s.", "Its runs, timed or not, include those on the perfect crystal, and the semilocal search for the defect's structures."]}}